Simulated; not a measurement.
{"formula": "RbGaVF6", "space_group": "P312", "property": "effective masses", "method": {"name": "r²SCAN+U without spin–orbit coupling or phonons, as the bare bands' conductivity masses, averaged over each edge's carriers at 300 K", "program": "The DFT code and BoltzTraP2 26.3.1"}, "notes": ["A carrier's mass is the harmonic mean over directions.", "The distance to the next band is the least at one k-point, among the states within 0.1 eV of the edge.", "The masses are averaged over magnetic domains.", "The moments are held in their order, which a real crystal may have lost at 300 K. Another order, even of nearly the same energy, can halve or double a heavy mass.", "Values are capped at 50 mₑ. A heavier mass is only rough, and the interpolation's noise can make it far too light.", "These masses can depend strongly on the U, and with the same U two codes differed by a quarter in one of our tests. Real carriers in such a crystal may hop as small polarons, which are left out.", "The remaining notes are on the crystal's structure and ground state.", "In our tests on five chlorides and bromides, the gap in r²SCAN with a U was up to 1.5 eV too narrow. We have tested no fluoride, whose gap may be several eV too narrow.", "r²SCAN+U can choose the wrong magnetic order, or give one to a crystal that really has none."], "caution": "Some of these results are doubtful; see the notes after them.", "values": {"electron_mass_mₑ": 0.62, "electron_masses_by_direction_mₑ": {"in the ab plane": 0.61, "along c": 0.65}, "electron_density_of_states_mass_mₑ": 0.61, "effective_density_of_conduction_states_at_300_K_per_cm3": 1.2e+19, "distance_to_the_next_conduction_band_of_its_spin_eV": 1.39, "hole_mass_mₑ": "over 50", "hole_masses_by_direction_mₑ": {"in the ab plane": "over 50", "along c": "over 50"}, "hole_density_of_states_mass_mₑ": 39, "effective_density_of_valence_states_at_300_K_per_cm3": 6.1e+21, "distance_to_the_next_valence_band_of_its_spin_eV": 0.0}, "structure": {"cell": {"a": 5.358, "c": 6.04}, "sites": [["Rb", "1a", 0, 0, 0], ["Ga", "1d", "1/3", "2/3", 0.5], ["V", "1f", "2/3", "1/3", 0.5], ["F", "6l", 0.0262, 0.3867, 0.3239]], "relaxed_in": "r²SCAN+U (U = 1 eV on V)", "starting_structure": "a calculated one from the Alexandria database"}, "ground_state": {"method": "r²SCAN+U", "program": "dft", "energy_above_hull_meV_per_atom": 19, "magnetic_order": "antiferromagnetic", "kind_of_order_is_decided_in_this_method": false}, "notes_on_the_results": {"notes": ["Holes: 71 mₑ in the ab plane and 1300 along c, with a harmonic mean of 100. Their density-of-states mass, with all bands and valleys, is 38.8 mₑ. At the edge's own wavevector, the next band of its spin lies 0.04 eV lower. Among the states within 0.1 eV of the edge, that vertical distance falls to zero.", "The magnetic cell is twice as large as the crystal's primitive cell. That folds the bands, so the next band can be the same one, brought from another wavevector.", "The remaining notes are on the crystal's structure and ground state.", "The magnetic order is undecided, since the lowest states are too close to rank with confidence.", "The gap depends on the order: in r²SCAN+U and on the same k-points, another state, with a net moment of 3.0 μB per formula unit, has a gap that is 0.06 eV narrower."], "on_the_method": {"known_error": "We have no test on magnets or on bands as narrow as its holes', whose masses depend strongly on the functional and the U, and whose real carriers often hop as small polarons."}}, "run_times": {"this_property": ["r²SCAN+U single point with band energies, 6 runs (18 atoms, 162 k-points, spin-polarised): from 39 s (bands at 1 k-point) to 2.7 min (bands at 320 k-points) on 16 vCPUs, summing to 8.5 min.", "BoltzTraP2, band interpolation and Boltzmann transport (18 atoms, 8 bands, 316 irreducible k-points): 4 s on 4 vCPUs (Intel Xeon).", "Together these used 2.3 vCPU-hours."]}}